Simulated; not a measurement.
{"material": "amorphous SiO₂/largely crystalline HfO₂ with an oxide layer of 75% Ge and 25% Ca", "family": "dipole layers between amorphous silica and largely crystalline hafnia", "design": {"dopant": "Ge", "codopant": "Ca", "share": 25}, "added_cations_1e14_per_cm2": {"Ca": 1.81, "Ge": 5.44}, "method": "Learned potentials made this structure. NEP89 quenched the two films, and PET-MAD relaxed them, and then, with every mass set to 25 u, melted the middle of the stack at 5000 K, held it at 3200 K for 4.5 ps, cooled it to 1400 K in 9 ps and then to 100 K, and relaxed it. r²SCAN at 500 eV (PAW, Γ point, dipole correction) then relaxed it for up to 12 steps, towards 0.12 eV/Å. Atoms tagged 0 stayed where the potentials put them, and those tagged 2 moved as one body. The undoped stacks' and crystalline oxides' values were calculated beforehand in the DFT code, with the same PAW files. A threshold shift is the vacuum step of a blank, which is the same stack with a layer of HfO₂, less this stack's.", "check_against_measurements": "This method missed its check: for six elements, differences between mean shifts were 0.32 V off, where 0.25 was allowed and predicting no change gives 0.44. That supports a large change's direction, and not its size. The other quantities are unchecked. No measured shift was compared for Ca. No measured shift was compared for Ge.", "limits": "There is no silicon channel, gate metal or fixed charge, and the layer was put at the interface by hand. The potentials have no explicit long-range electrostatics. PET-MAD's energies favour large dipoles more than r²SCAN's do, so it probably exaggerates differences between layers. The slab's free faces can set its gap. The melt's height is fixed by an assumed volume for each oxide, which the added thickness mostly repeats.", "note": "This is one small glass. Its step scatters from glass to glass by 0.6 to 1.2 V, depending on the layer, so only the mean of many is a prediction. A state's shares are as the DFT code divides it among the atoms, and another division would give other shares.", "zero_of_the_shifts": "The blank only adds HfO₂ to HfO₂, which should shift nothing, yet its vacuum step lies 0.26 ± 0.05 V from that of the stack with no layer, for an unknown cause. So the zero of these shifts is unsure by about that much, and those from the blank were mostly more negative than the measured ones. This layer's mean shift is negative from the blank and positive from the stack with no layer, so the calculation doesn't show which way it moves a threshold.", "threshold_shift_of_all_cells_V": {"mean": -0.26, "standard_error": 0.087, "cells": 128, "mean_from_the_stack_with_no_layer": 0.005}, "r2SCAN": {"vacuum_step_hafnia_less_silica_eV": -1.004, "slab_gap_eV": 4.014, "highest_filled_state_shares": {"O": 0.95, "Si": 0.01, "Hf": 0.02, "Ge": 0.01, "Ca": 0.0}, "lowest_empty_state_shares": {"O": 0.6, "Si": 0.04, "Hf": 0.06, "Ge": 0.28, "Ca": 0.01}, "threshold_shift_V": -0.604, "largest_force_left_eV_per_angstrom": 0.062, "dopants": {"Ca": {"effective_coordination_number": 3.97, "oxygen_bond_angstrom": 2.274, "share_of_its_oxygens_on_Si": 0.33, "share_of_its_oxygens_on_Hf": 0.5}, "Ge": {"effective_coordination_number": 3.93, "oxygen_bond_angstrom": 1.753, "share_of_its_oxygens_on_Si": 0.4, "share_of_its_oxygens_on_Hf": 0.4}}, "Si_O_Si_bridges": 43, "oxygens_on_one_Si": 10, "O_O_bonds": 0}, "structure_from_the_learned_potentials": {"cell_angstrom": [10.5, 10.5, 29.0], "elements": "O O O Si O Si O Si O O O Si Si O Si O Si O O Si O O O Si Si O O O Si Si O Si O Si O Si O Si O Si O O Si O Si O O O O Si O O O O O O O O O O Si O Si O Si O O O O O Si O Hf Hf O Hf O O O O O O Hf O Hf Hf O Hf O Hf O O O O O Hf Hf Hf O O Hf O Hf O O O O Hf Hf O O O Hf O O O Hf O O Hf O O O Hf O O O O O O Hf O Hf O O O Hf O O Hf O O Hf O Ge Ge O O O O Ge O O Ge O Ge O Ca Ca O O Ge O O O O", "tags": "1110100110100011111010010000001110010101011001001011010100111100100011102221121221221211112211121112121211212121221211222122212121112122121212211111111111111111111111", "positions_angstrom": [[6.281, 8.482, 10.085], [6.349, 2.693, 14.444], [4.498, 0.466, 10.036], [3.048, 6.274, 8.606], [8.666, 6.751, 11.14], [3.704, 4.766, 6.141], [3.866, 1.414, 7.652], [4.202, 0.231, 11.654], [0.479, 8.284, 12.174], [5.513, 8.206, 5.526], [7.165, 4.89, 12.397], [8.765, 9.824, 6.459], [5.03, 0.634, 8.468], [2.208, 0.648, 5.703], [1.969, 8.784, 11.694], [7.637, 10.075, 11.457], [5.684, 7.263, 9.189], [9.821, 9.699, 9.735], [8.5, 1.47, 10.004], [8.962, 6.721, 6.65], [2.964, 7.655, 12.337], [8.94, 5.704, 7.93], [10.147, 10.12, 5.615], [3.481, 6.431, 13.295], [7.987, 1.631, 8.446], [7.657, 6.452, 5.68], [0.04, 3.918, 9.087], [5.44, 9.821, 7.577], [5.764, 9.775, 5.97], [8.961, 4.293, 8.727], [0.628, 5.489, 11.498], [6.536, 8.918, 11.637], [0.97, 1.262, 9.544], [3.611, 1.467, 6.051], [2.461, 5.691, 5.538], [6.263, 7.257, 14.182], [8.666, 0.412, 7.649], [10.306, 1.757, 12.804], [1.766, 6.825, 7.785], [0.84, 10.124, 9.28], [6.324, 6.992, 7.724], [8.084, 4.362, 10.062], [2.119, 4.934, 11.231], [6.371, 1.542, 8.519], [6.106, 6.777, 6.118], [9.969, 0.357, 12.035], [8.414, 3.063, 7.797], [5.112, 5.533, 5.715], [2.699, 10.231, 12.042], [1.471, 6.856, 6.176], [5.14, 9.514, 12.158], [1.808, 9.082, 10.084], [4.819, 0.511, 5.375], [3.033, 5.047, 12.563], [8.879, 8.308, 7.055], [6.144, 6.039, 10.168], [3.632, 4.993, 7.762], [3.628, 3.132, 5.729], [2.741, 5.876, 10.101], [10.382, 2.772, 11.519], [9.0, 0.096, 10.789], [6.989, 8.031, 12.932], [1.202, 9.896, 6.121], [1.726, 8.403, 5.642], [7.482, 5.57, 11.022], [1.096, 9.805, 7.725], [4.09, 7.516, 8.805], [7.354, 10.024, 5.642], [9.072, 2.218, 13.698], [2.133, 3.438, 10.595], [0.714, 2.792, 10.121], [10.402, 6.494, 5.908], [3.988, 9.478, 23.192], [9.244, 9.473, 23.204], [5.134, 0.725, 23.625], [2.865, 9.462, 19.494], [9.501, 9.657, 17.928], [0.208, 2.473, 21.807], [9.206, 7.592, 19.393], [5.46, 5.977, 21.806], [5.13, 4.228, 23.621], [6.552, 5.987, 18.059], [3.984, 5.974, 23.191], [7.99, 2.473, 21.621], [5.565, 0.732, 18.246], [1.325, 0.725, 22.089], [6.817, 4.145, 19.933], [0.182, 7.932, 18.043], [3.602, 6.566, 17.6], [7.988, 5.932, 19.551], [0.211, 9.475, 21.808], [7.986, 5.976, 21.62], [1.599, 0.695, 19.929], [9.533, 2.369, 17.708], [4.045, 4.431, 19.362], [1.32, 7.724, 22.085], [5.507, 4.076, 18.041], [2.94, 2.534, 19.482], [4.093, 7.784, 19.697], [2.694, 0.73, 23.564], [0.334, 0.749, 18.176], [10.387, 7.719, 23.619], [2.624, 6.02, 19.458], [5.13, 7.725, 23.622], [1.527, 2.484, 18.122], [6.825, 0.791, 19.873], [7.948, 0.725, 23.582], [5.484, 7.731, 18.308], [3.985, 2.474, 23.193], [4.266, 9.44, 17.527], [2.733, 5.971, 21.602], [9.346, 0.821, 19.743], [1.322, 4.223, 22.086], [2.739, 9.486, 21.604], [0.751, 0.874, 16.142], [5.465, 9.478, 21.812], [8.272, 2.527, 19.397], [9.819, 7.379, 16.365], [2.691, 4.226, 23.56], [9.242, 2.47, 23.203], [0.205, 5.972, 21.803], [6.758, 7.727, 19.977], [7.945, 7.726, 23.577], [6.576, 4.226, 22.103], [10.387, 4.222, 23.621], [4.138, 0.567, 19.64], [2.738, 2.473, 21.603], [9.282, 4.422, 19.19], [2.691, 7.727, 23.554], [2.898, 6.506, 14.81], [8.198, 9.537, 19.464], [6.877, 2.455, 17.819], [9.24, 5.971, 23.202], [6.695, 9.424, 18.073], [7.944, 4.224, 23.577], [7.994, 9.483, 21.621], [0.34, 4.132, 17.692], [10.392, 0.722, 23.624], [1.531, 7.803, 19.963], [6.58, 0.726, 22.106], [1.554, 9.462, 17.967], [5.464, 2.475, 21.813], [6.575, 7.726, 22.104], [1.622, 4.222, 19.97], [3.248, 5.471, 16.201], [9.111, 6.186, 15.34], [5.083, 6.425, 13.465], [2.902, 9.899, 14.9], [5.402, 0.491, 15.664], [1.854, 4.482, 16.405], [4.382, 9.541, 15.741], [9.361, 4.655, 16.189], [9.889, 6.207, 13.79], [10.111, 6.736, 12.161], [4.709, 1.471, 12.622], [1.995, 0.999, 14.988], [7.379, 6.496, 15.067], [8.288, 2.637, 15.722], [7.277, 2.771, 12.358], [3.336, 2.159, 15.059], [1.231, 1.548, 13.519], [4.918, 1.791, 14.428], [5.453, 8.193, 15.343], [0.939, 6.034, 18.254], [4.353, 2.359, 17.968], [4.769, 4.607, 16.271]]}, "structure_after_r2SCAN": {"cell_angstrom": [10.5, 10.5, 29.0], "elements": "O O O Si O Si O Si O O O Si Si O Si O Si O O Si O O O Si Si O O O Si Si O Si O Si O Si O Si O Si O O Si O Si O O O O Si O O O O O O O O O O Si O Si O Si O O O O O Si O Hf Hf O Hf O O O O O O Hf O Hf Hf O Hf O Hf O O O O O Hf Hf Hf O O Hf O Hf O O O O Hf Hf O O O Hf O O O Hf O O Hf O O O Hf O O O O O O Hf O Hf O O O Hf O O Hf O O Hf O Ge Ge O O O O Ge O O Ge O Ge O Ca Ca O O Ge O O O O", "tags": "1110100110100011111010010000001110010101011001001011010100111100100011102221121221221211112211121112121211212121221211222122212121112122121212211111111111111111111111", "positions_angstrom": [[6.185, 8.561, 10.062], [6.139, 2.95, 14.257], [4.451, 0.493, 10.0], [3.048, 6.274, 8.606], [8.658, 6.841, 11.01], [3.704, 4.766, 6.141], [3.866, 1.414, 7.652], [4.1, 0.339, 11.604], [0.469, 8.329, 12.152], [5.513, 8.206, 5.526], [7.194, 5.012, 12.374], [8.765, 9.824, 6.459], [5.03, 0.634, 8.468], [2.208, 0.648, 5.703], [1.929, 8.843, 11.617], [7.582, 10.136, 11.413], [5.672, 7.298, 9.176], [9.789, 9.717, 9.747], [8.485, 1.493, 9.992], [8.962, 6.721, 6.65], [2.987, 7.718, 12.108], [8.94, 5.704, 7.93], [10.147, 10.12, 5.615], [3.396, 6.535, 13.148], [7.987, 1.631, 8.446], [7.657, 6.452, 5.68], [0.04, 3.918, 9.087], [5.44, 9.821, 7.577], [5.764, 9.775, 5.97], [8.961, 4.293, 8.727], [0.592, 5.542, 11.427], [6.44, 9.032, 11.598], [0.926, 1.276, 9.532], [3.611, 1.467, 6.051], [2.461, 5.691, 5.538], [6.099, 7.402, 14.102], [8.666, 0.412, 7.649], [10.156, 1.879, 12.732], [1.766, 6.825, 7.785], [0.794, 10.146, 9.258], [6.324, 6.992, 7.724], [8.054, 4.394, 10.044], [2.066, 4.932, 11.211], [6.371, 1.542, 8.519], [6.106, 6.777, 6.118], [9.908, 0.415, 12.048], [8.414, 3.063, 7.797], [5.112, 5.533, 5.715], [2.608, 10.306, 11.968], [1.471, 6.856, 6.176], [5.09, 9.69, 12.17], [1.775, 9.099, 10.017], [4.819, 0.511, 5.375], [2.97, 5.093, 12.539], [8.879, 8.308, 7.055], [6.137, 6.095, 10.159], [3.632, 4.993, 7.762], [3.628, 3.132, 5.729], [2.745, 5.817, 10.075], [10.215, 2.843, 11.421], [8.967, 0.129, 10.79], [6.882, 8.114, 12.857], [1.202, 9.896, 6.121], [1.726, 8.403, 5.642], [7.494, 5.65, 10.981], [1.096, 9.805, 7.725], [4.09, 7.516, 8.805], [7.354, 10.024, 5.642], [8.888, 2.324, 13.578], [2.072, 3.408, 10.654], [0.668, 2.796, 10.117], [10.402, 6.494, 5.908], [3.629, 9.795, 22.872], [8.886, 9.79, 22.884], [4.776, 1.042, 23.306], [2.562, 9.766, 19.197], [9.2, 9.959, 17.639], [-0.15, 2.79, 21.488], [8.877, 7.882, 19.051], [5.102, 6.294, 21.487], [4.772, 4.545, 23.301], [6.243, 6.288, 17.77], [3.625, 6.292, 22.872], [7.632, 2.79, 21.301], [5.273, 1.03, 17.936], [0.967, 1.042, 21.77], [6.477, 4.45, 19.624], [-0.099, 8.257, 17.748], [3.323, 6.868, 17.327], [7.681, 6.236, 19.246], [-0.147, 9.792, 21.489], [7.627, 6.294, 21.3], [1.271, 0.99, 19.636], [9.278, 2.681, 17.489], [3.713, 4.731, 19.052], [0.962, 8.041, 21.766], [5.224, 4.372, 17.769], [2.665, 2.817, 19.176], [3.773, 8.083, 19.419], [2.336, 1.047, 23.245], [0.031, 1.038, 17.905], [10.029, 8.036, 23.299], [2.324, 6.346, 19.152], [4.772, 8.042, 23.303], [1.299, 2.721, 17.8], [6.496, 1.103, 19.568], [7.59, 1.042, 23.263], [5.179, 8.023, 18.023], [3.626, 2.792, 22.874], [3.972, 9.717, 17.265], [2.375, 6.289, 21.283], [9.014, 1.105, 19.466], [0.963, 4.54, 21.767], [2.381, 9.803, 21.284], [0.457, 1.13, 15.873], [5.107, 9.795, 21.492], [7.961, 2.825, 19.125], [9.648, 7.742, 16.01], [2.332, 4.543, 23.24], [8.884, 2.788, 22.884], [-0.153, 6.289, 21.484], [6.437, 8.037, 19.674], [7.587, 8.043, 23.257], [6.217, 4.543, 21.783], [10.029, 4.539, 23.302], [3.819, 0.877, 19.325], [2.379, 2.79, 21.283], [8.965, 4.718, 18.978], [2.333, 8.044, 23.235], [2.682, 6.782, 14.577], [7.882, 9.829, 19.157], [6.607, 2.757, 17.517], [8.881, 6.288, 22.883], [6.401, 9.719, 17.768], [7.586, 4.541, 23.257], [7.636, 9.8, 21.302], [0.114, 4.411, 17.548], [10.033, 1.039, 23.304], [1.2, 8.13, 19.653], [6.221, 1.043, 21.787], [1.274, 9.769, 17.661], [5.106, 2.792, 21.493], [6.216, 8.043, 21.784], [1.265, 4.515, 19.603], [2.973, 5.739, 15.966], [8.943, 6.426, 15.164], [4.981, 6.503, 13.386], [2.667, 10.126, 14.703], [5.207, 0.698, 15.437], [1.587, 4.764, 16.198], [4.164, 9.76, 15.493], [9.141, 4.949, 16.08], [9.722, 6.225, 13.636], [10.079, 6.803, 12.058], [4.516, 1.65, 12.493], [1.8, 1.238, 14.836], [7.199, 6.681, 15.014], [8.065, 2.961, 15.529], [7.151, 2.895, 12.207], [3.151, 2.385, 14.96], [1.137, 1.824, 13.343], [4.713, 2.046, 14.268], [5.235, 8.381, 15.192], [0.646, 6.368, 17.969], [4.092, 2.663, 17.687], [4.497, 4.892, 15.993]]}, "run_times": ["melt and quench of 2 cells with the learned potential PET-MAD, 64 runs (166 atoms): 2,285 to 4,811 s each on 4 vCPUs (AMD EPYC, Intel Xeon).", "r²SCAN relaxation, 128 runs (166 atoms): 95 to 694 s each on 16 vCPUs (AMD EPYC, Intel Xeon).", "HSE06 single point, 4 runs (166 atoms): 393 to 558 s each on 16 vCPUs (AMD EPYC)."]}